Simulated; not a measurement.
{"formula": "Mg6ZnIn2", "space_group": "P-62m", "property": "electric field gradients and quadrupole couplings", "method": {"name": "r²SCAN", "program": "dft", "known_error": "In our tests on 74 crystals, 83 quadrupole couplings of various elements lay typically 10% from the measured ones, and within 25% four times in five, though small ones can be far off."}, "notes": ["The gradients are for atoms at rest. Vzz is the tensor's principal value of largest size. A coupling is the size of eQVzz/h, for the isotope's tabulated quadrupole moment Q (Stone, IAEA, INDC(NDS)-0833, 2021). A site's number counts its element's sites in the structure's order.", "Spin–orbit coupling is left out, which can move the gradients at and beside In. In our tests it moved some heavy elements' by next to nothing, and Bi's in Bi₂Se₃ by over half."], "caution": "Some of these results are doubtful; see the notes after them.", "structure": {"cell": {"a": 8.07, "c": 3.419}, "sites": [["Mg", "3f", 0.3675, 0, 0], ["Mg", "3g", 0.7333, 0, 0.5], ["Zn", "1a", 0, 0, 0], ["In", "2d", "1/3", "2/3", 0.5]], "relaxed_in": "r²SCAN", "starting_structure": "a calculated one from the Alexandria database"}, "values": {"sites": {"Mg1": {"Vzz_1e21_V_per_m2": 0.17, "asymmetry": 0.24, "isotope": "25Mg", "quadrupole_coupling_size_MHz": 0.805, "highest_NQR_line_MHz": 0.239}, "Mg2": {"Vzz_1e21_V_per_m2": -0.21, "asymmetry": 0.95, "isotope": "25Mg", "quadrupole_coupling_size_MHz": 1.0, "highest_NQR_line_MHz": 0.267}, "Zn": {"Vzz_1e21_V_per_m2": 3.83, "asymmetry": 0.0, "isotope": "67Zn", "quadrupole_coupling_size_MHz": 11.3, "highest_NQR_line_MHz": 3.39}, "In": {"Vzz_1e21_V_per_m2": 12.7, "asymmetry": 0.0, "Vzz_axis": "along c", "isotope": "115In", "quadrupole_coupling_size_MHz": 237, "highest_NQR_line_MHz": 39.4}}}, "ground_state": {"method": "r²SCAN", "program": "dft", "energy_above_hull_meV_per_atom": 7, "magnetic_order": "none"}, "notes_on_the_results": {"notes": ["By Löwdin's projections, In's p orbital along the axis of Vzz holds 0.88 electrons, and the two across it 1.31 each on average. These counts move charge from anions to cations, so they compare only between sites with like neighbours, and to about 0.03 electron. In our tests such counts followed large changes of a gradient, but not always those of about 10%.", "At Mg1, Mg2 and Zn, a coarser mesh of k-points may change the gradient by up to a quarter, or by 0.04 × 10²¹ V/m² where it is small.", "Where the asymmetry is near 1, Vzz's sign and axis say little."]}, "run_times": {"this_property": ["r²SCAN single point with electric field gradients (9 atoms, 2,400 k-points): 16 s on 16 vCPUs (AMD EPYC).", "r²SCAN single point with electric field gradients (9 atoms, 1,216 k-points): 26 s on 4 vCPUs (AMD EPYC).", "r²SCAN single point (9 atoms, 540 k-points): 22 s on 4 vCPUs (AMD EPYC).", "Together these used 7.5 vCPU-minutes."]}}